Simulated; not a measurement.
{"formula": "Y2O3", "space_group": "Ia-3", "property": "infrared spectrum", "method": {"name": "r²SCAN, from the harmonic vibrations at Γ and the Born charges", "program": "our DFT code", "known_error": "In our tests of r²SCAN on 200 measured infrared and Raman lines of 41 crystals, half of the frequencies were within 1.6% and nine in ten within 7%, soft ones worst, but no intensity was compared with a measurement."}, "notes": ["By symmetry, the optical modes are 4Ag + 4Eg + 14Tg, seen in Raman spectra alone; 16Tu, seen in infrared spectra alone; and 5Au + 5Eu, seen in neither.", "The lines are at their harmonic, transverse frequencies. Stability away from Γ wasn't calculated. Only some are described one by one, mostly the strongest. Intensities are areas, averaged over directions and for a mole of the formula as it's written. A relative one has the largest as 100, and is null where symmetry forbids the line. Only the main shares of the kinetic energy are given. A line with no motion named may still stretch bonds.", "The remaining notes are on the crystal's structure and ground state.", "The gap in r²SCAN is typically 20 to 30% too narrow, by our tests."], "caution": "Some of these results are doubtful; see the notes after them.", "structure": {"cell": {"a": 10.61}, "sites": [["Y", "8a", 0, 0, 0], ["Y", "24d", 0.2825, 0, 0.25], ["O", "48e", 0.0983, 0.1408, 0.6299]], "relaxed_in": "r²SCAN", "starting_structure": "a measured one from the Crystallography Open Database"}, "values": {"infrared_active_lines": 16, "strongest_line_cm-1": 360, "its_intensity_km_per_mol": 1561, "total_intensity_km_per_mol": 4200, "highest_polar_longitudinal_frequency_cm-1": 620, "lines": [{"frequency_cm-1": 111, "symmetry": "Au", "relative_intensity": null, "raman_active": false, "kinetic_energy": "Y 93%"}, {"frequency_cm-1": 237, "symmetry": "Tu", "relative_intensity": 3, "raman_active": false, "kinetic_energy": "Y 82%, O 18%"}, {"frequency_cm-1": 291, "symmetry": "Tu", "relative_intensity": 86, "raman_active": false, "kinetic_energy": "O 81%, Y 19%", "motion": "stretches Y–O"}, {"frequency_cm-1": 316, "symmetry": "Tu", "relative_intensity": 26, "raman_active": false, "kinetic_energy": "O 81%, Y 19%", "motion": "stretches Y–O"}, {"frequency_cm-1": 326, "symmetry": "Tu", "relative_intensity": 38, "raman_active": false, "kinetic_energy": "O 89%", "motion": "stretches Y–O"}, {"frequency_cm-1": 360, "symmetry": "Tu", "relative_intensity": 100, "raman_active": false, "kinetic_energy": "O 88%", "motion": "stretches Y–O"}, {"frequency_cm-1": 408, "symmetry": "Tu", "relative_intensity": 3, "raman_active": false, "kinetic_energy": "O 98%"}, {"frequency_cm-1": 451, "symmetry": "Tu", "relative_intensity": 3, "raman_active": false, "kinetic_energy": "O 98%", "motion": "stretches Y–O"}, {"frequency_cm-1": 556, "symmetry": "Tu", "relative_intensity": 9, "raman_active": false, "kinetic_energy": "O 94%", "motion": "stretches Y–O"}, {"frequency_cm-1": 592, "symmetry": "Tg", "relative_intensity": null, "raman_active": true, "kinetic_energy": "O 95%", "motion": "stretches Y–O"}], "all_absorbing_lines_cm-1": [118, 154, 168, 178, 193, 237, 291, 297, 316, 326, 347, 360, 408, 451, 478, 556], "their_relative_intensities": [0, 0, 0, 1, 0, 3, 86, 0, 26, 38, 0, 100, 3, 3, 0, 9]}, "measured": ["The measured highest Raman-active phonon that isn't an LO mode is 592 cm⁻¹, at room temperature, by Raman scattering, on a powder (Abrashev et al., Journal of Applied Physics, 2014).", "A measured frequency includes anharmonicity, which a harmonic one leaves out, and a mode that the measurement doesn't see can lie higher."], "ground_state": {"method": "r²SCAN", "program": "our DFT code", "energy_above_hull_meV_per_atom": 0, "magnetic_order": "none"}, "notes_on_the_results": {"notes": ["The second strongest line, at 291 cm⁻¹, is 86% as strong as the strongest, so a small error could make them change places.", "The Born charges, as means over directions and each element's atoms, are 3.66 for Y and −2.44 for O. A flat surface's strongest phonon polariton, at which the permittivity is −1, lies at 588 cm⁻¹.", "The remaining notes are on the crystal's structure and ground state.", "Only estimates put some other structures of this formula higher, so one may still be lower. They rest partly on a stored DFT result in ABINIT's r²SCAN, shifted by a fit to the scale of our DFT code's r²SCAN, and partly on structures that a learned potential relaxed, and DFT didn't."]}, "run_times": {"this_property": ["Our DFT code, r²SCAN DFPT Γ-point phonons, permittivity and Born charges with their ground state (40 atoms, 3×3×3 k-mesh): 8.2 min on 16 vCPUs (AMD EPYC)."]}}